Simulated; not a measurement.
{"material": "amorphous Al₀.₈La₀.₂O₁.₂₉N₀.₁₄ on GaN", "family": "amorphous insulators on GaN and silicon carbide", "design": {"channel": "GaN", "host": "Al", "guest": "La", "share": 0.2, "nitrogen": 0.1}, "what": "one periodic stack of amorphous Al₀.₈La₀.₂O₁.₂₉N₀.₁₄ and GaN(0001), with two interfaces", "formula": "Al40Ga120La10H18N128O72", "method": "Quenched from the melt with the learned potential PET-MAD, and partly relaxed in r²SCAN with the channel's inner planes held. The barriers use this stack's line-up, HSE06 edges for the channel, and dielectric-dependent PBE0 edges for the vibrating glass. The channel is two mirrored halves, whose backs are capped with hydrogen and face each other across a gap.", "check_against_measurements": {"summary": "Barriers for holes were compared with 18 photoemission values from three groups, mostly of simple oxides on GaN. A change of insulator within one group's values was 0.63 eV off, against 1.03 eV for predicting no change, but among the metal oxides alone it was hardly better than predicting no change. Barriers for electrons failed the same check (1.6 eV off, no better than no change), and oxynitrides, the interface's own dipole and the other properties are unchecked.", "properties": {"barrier for holes": {"bar": "missed, with an error in a change of 0.63 eV, where 0.5 was allowed and predicting no change gives 1.03", "least_change_taken_as_resolved": "0.65 eV"}}, "failed": {"barrier for electrons": "an error in a change of 1.63 eV, against a bar of 0.50 and 1.60 for predicting no change"}}, "known_limit": "Against 12 measured cases on GaN and SiC, ten of this method's conduction edges were within about 0.8 eV, as often high as low. MgO's was about 3 eV too low, and that of an oxide of Al and Ti 1.5 eV too high. So a change in the barrier for electrons between insulators was no better than predicting none.", "caveats": ["By our own rule, a cell is partly crystallised if its cations' strongest Bragg peak is over half a perfect crystal's. Glassy ones have 0.15 to 0.4 of it, and some lie between.", "The hybrid's gaps of these glasses can miss those of real films by about 2 eV either way. Silica's is 9.9 eV against a measured 8.9 (Afanas'ev and Stesmans, 2000), and MgO's barriers on GaN are 2.3 eV for holes and 0.1 for electrons, against a measured 1.2 and 2.8 (Supardan and colleagues, 2019)."], "against_photoemission": "This very pair wasn't compared. In the check's Al₂O₃ on GaN, the insulator's conduction edge over the channel's valence edge is 0.13 eV above the median of 3 series of measurements (whose values span 0.8 eV), and the barrier for holes is within 0.1 eV of the median of 2 series of measurements (whose values span 0.8 eV). Nitrogen moves the valence edge, and this design may miss by another amount.", "quench_ps": 13.8, "partly_crystallised": false, "strongest_bragg_peak_of_the_cations": 0.208, "barriers_ev": {"electrons": 2.714, "holes": 0.17}, "r2scan_gap_at_one_k_point_ev": 1.012, "largest_force_left_ev_angstrom": 0.058, "structure_from_learned_potential": {"lattice_angstrom": [[9.567, 5.524, 0.0], [-9.567, 5.524, 0.0], [0.0, 0.0, 46.528]], "sites_fractional": [["Ga", 0.0076, 0.5072, 0.6052], ["Ga", 0.1618, 0.8406, 0.6054], ["Ga", 0.997, 0.0054, 0.6047], ["Ga", 0.166, 0.3305, 0.5965], ["Ga", 0.3308, 0.6729, 0.6032], ["Ga", 0.3388, 0.1709, 0.6017], ["Ga", 0.4992, 0.5016, 0.6001], ["Ga", 0.6678, 0.8315, 0.6025], ["Ga", 0.503, 0.0023, 0.6012], ["Ga", 0.6673, 0.3333, 0.6022], ["Ga", 0.8328, 0.6608, 0.6034], ["Ga", 0.8302, 0.164, 0.6036], ["N", 0.1665, 0.6758, 0.5895], ["N", 0.3328, 0.0011, 0.5894], ["N", 0.1704, 0.1669, 0.5878], ["N", 0.3301, 0.503, 0.5887], ["N", 0.5023, 0.834, 0.5887], ["N", 0.503, 0.3361, 0.5884], ["N", 0.6692, 0.665, 0.5886], ["N", 0.8306, 0.0, 0.5891], ["N", 0.6686, 0.169, 0.5887], ["N", 0.8366, 0.4966, 0.5895], ["N", 0.9948, 0.8353, 0.5904], ["N", 0.9989, 0.3334, 0.5906], ["Ga", 0.1665, 0.6684, 0.5477], ["Ga", 0.3324, 0.999, 0.5473], ["Ga", 0.1668, 0.1649, 0.5461], ["Ga", 0.3338, 0.5019, 0.5462], ["Ga", 0.5005, 0.8333, 0.547], ["Ga", 0.5005, 0.3332, 0.5465], ["Ga", 0.6683, 0.6673, 0.5468], ["Ga", 0.8332, 0.9998, 0.5473], ["Ga", 0.667, 0.1669, 0.5469], ["Ga", 0.8341, 0.4998, 0.5475], ["Ga", 0.9997, 0.8336, 0.5481], ["Ga", 0.998, 0.3336, 0.5471], ["N", 0.0, 0.5, 0.5334], ["N", 0.1667, 0.8333, 0.5334], ["N", 0.0, 0.0, 0.5334], ["N", 0.1667, 0.3333, 0.5334], ["N", 0.3333, 0.6667, 0.5334], ["N", 0.3333, 0.1667, 0.5334], ["N", 0.5, 0.5, 0.5334], ["N", 0.6667, 0.8333, 0.5334], ["N", 0.5, 0.0, 0.5334], ["N", 0.6667, 0.3333, 0.5334], ["N", 0.8333, 0.6667, 0.5334], ["N", 0.8333, 0.1667, 0.5334], ["Ga", 0.0, 0.5, 0.4914], ["Ga", 0.1667, 0.8333, 0.4914], ["Ga", 0.0, 0.0, 0.4914], ["Ga", 0.1667, 0.3333, 0.4914], ["Ga", 0.3333, 0.6667, 0.4914], ["Ga", 0.3333, 0.1667, 0.4914], ["Ga", 0.5, 0.5, 0.4914], ["Ga", 0.6667, 0.8333, 0.4914], ["Ga", 0.5, 0.0, 0.4914], ["Ga", 0.6667, 0.3333, 0.4914], ["Ga", 0.8333, 0.6667, 0.4914], ["Ga", 0.8333, 0.1667, 0.4914], ["N", 0.1667, 0.6667, 0.4776], ["N", 0.3333, 1.0, 0.4776], ["N", 0.1667, 0.1667, 0.4776], ["N", 0.3333, 0.5, 0.4776], ["N", 0.5, 0.8333, 0.4776], ["N", 0.5, 0.3333, 0.4776], ["N", 0.6667, 0.6667, 0.4776], ["N", 0.8333, 1.0, 0.4776], ["N", 0.6667, 0.1667, 0.4776], ["N", 0.8333, 0.5, 0.4776], ["N", 0.0, 0.8333, 0.4776], ["N", 1.0, 0.3333, 0.4776], ["Ga", 0.1667, 0.6667, 0.4356], ["Ga", 0.3333, 1.0, 0.4356], ["Ga", 0.1667, 0.1667, 0.4356], ["Ga", 0.3333, 0.5, 0.4356], ["Ga", 0.5, 0.8333, 0.4356], ["Ga", 0.5, 0.3333, 0.4356], ["Ga", 0.6667, 0.6667, 0.4356], ["Ga", 0.8333, 1.0, 0.4356], ["Ga", 0.6667, 0.1667, 0.4356], ["Ga", 0.8333, 0.5, 0.4356], ["Ga", 0.0, 0.8333, 0.4356], ["Ga", 1.0, 0.3333, 0.4356], ["N", 0.0, 0.5, 0.4218], ["N", 0.1667, 0.8333, 0.4218], ["N", 0.0, 0.0, 0.4218], ["N", 0.1667, 0.3333, 0.4218], ["N", 0.3333, 0.6667, 0.4218], ["N", 0.3333, 0.1667, 0.4218], ["N", 0.5, 0.5, 0.4218], ["N", 0.6667, 0.8333, 0.4218], ["N", 0.5, 0.0, 0.4218], ["N", 0.6667, 0.3333, 0.4218], ["N", 0.8333, 0.6667, 0.4218], ["N", 0.8333, 0.1667, 0.4218], ["Ga", 0.0, 0.5, 0.3797], ["Ga", 0.1667, 0.8333, 0.3797], ["Ga", 0.0, 0.0, 0.3797], ["Ga", 0.1667, 0.3333, 0.3797], ["Ga", 0.3333, 0.6667, 0.3797], ["Ga", 0.3333, 0.1667, 0.3797], ["Ga", 0.5, 0.5, 0.3797], ["Ga", 0.6667, 0.8333, 0.3797], ["Ga", 0.5, 0.0, 0.3797], ["Ga", 0.6667, 0.3333, 0.3797], ["Ga", 0.8333, 0.6667, 0.3797], ["Ga", 0.8333, 0.1667, 0.3797], ["N", 0.1667, 0.6667, 0.366], ["N", 0.3333, 1.0, 0.366], ["N", 0.1667, 0.1667, 0.366], ["N", 0.3333, 0.5, 0.366], ["N", 0.5, 0.8333, 0.366], ["N", 0.5, 0.3333, 0.366], ["N", 0.6667, 0.6667, 0.366], ["N", 0.8333, 1.0, 0.366], ["N", 0.6667, 0.1667, 0.366], ["N", 0.8333, 0.5, 0.366], ["N", 0.0, 0.8333, 0.366], ["N", 1.0, 0.3333, 0.366], ["H", 0.3333, 1.0, 0.3441], ["H", 0.1667, 0.1667, 0.3441], ["H", 0.3333, 0.5, 0.3441], ["H", 0.5, 0.8333, 0.3441], ["H", 0.6667, 0.6667, 0.3441], ["H", 0.6667, 0.1667, 0.3441], ["H", 0.8333, 0.5, 0.3441], ["H", 0.0, 0.8333, 0.3441], ["H", 1.0, 0.3333, 0.3441], ["Ga", 0.9945, 0.492, 0.9966], ["Ga", 0.1641, 0.8288, 0.0103], ["Ga", 0.0008, 0.9992, 0.0013], ["Ga", 0.1693, 0.3285, 0.9997], ["Ga", 0.3324, 0.6688, 0.9972], ["Ga", 0.3307, 0.1562, 0.0006], ["Ga", 0.5021, 0.5023, 1.0], ["Ga", 0.6644, 0.8285, 0.0022], ["Ga", 0.5033, 0.9985, 0.0034], ["Ga", 0.6643, 0.334, 0.9987], ["Ga", 0.832, 0.6685, 0.9991], ["Ga", 0.8325, 0.166, 0.0004], ["N", 0.1607, 0.6586, 0.013], ["N", 0.3343, 0.9942, 0.016], ["N", 0.168, 0.1633, 0.0149], ["N", 0.3335, 0.5017, 0.0123], ["N", 0.497, 0.8279, 0.0149], ["N", 0.4961, 0.3296, 0.0125], ["N", 0.6675, 0.6651, 0.0151], ["N", 0.8329, 0.9988, 0.0137], ["N", 0.6676, 0.1708, 0.0144], ["N", 0.8323, 0.5009, 0.0122], ["N", 0.9982, 0.8315, 0.015], ["N", 0.0021, 0.3306, 0.0129], ["Ga", 0.1661, 0.6619, 0.0562], ["Ga", 0.3354, 0.0017, 0.0578], ["Ga", 0.167, 0.1669, 0.0562], ["Ga", 0.3337, 0.5004, 0.0549], ["Ga", 0.4991, 0.8315, 0.0563], ["Ga", 0.5002, 0.3334, 0.0553], ["Ga", 0.6667, 0.6662, 0.0564], ["Ga", 0.8331, 0.0003, 0.0559], ["Ga", 0.6677, 0.1684, 0.0562], ["Ga", 0.8337, 0.5003, 0.0548], ["Ga", 0.997, 0.8329, 0.0573], ["Ga", 0.0005, 0.333, 0.0552], ["N", 0.0, 0.5, 0.0696], ["N", 0.1667, 0.8333, 0.0696], ["N", 0.0, 0.0, 0.0696], ["N", 0.1667, 0.3333, 0.0696], ["N", 0.3333, 0.6667, 0.0696], ["N", 0.3333, 0.1667, 0.0696], ["N", 0.5, 0.5, 0.0696], ["N", 0.6667, 0.8333, 0.0696], ["N", 0.5, 0.0, 0.0696], ["N", 0.6667, 0.3333, 0.0696], ["N", 0.8333, 0.6667, 0.0696], ["N", 0.8333, 0.1667, 0.0696], ["Ga", 0.0, 0.5, 0.1116], ["Ga", 0.1667, 0.8333, 0.1116], ["Ga", 0.0, 0.0, 0.1116], ["Ga", 0.1667, 0.3333, 0.1116], ["Ga", 0.3333, 0.6667, 0.1116], ["Ga", 0.3333, 0.1667, 0.1116], ["Ga", 0.5, 0.5, 0.1116], ["Ga", 0.6667, 0.8333, 0.1116], ["Ga", 0.5, 0.0, 0.1116], ["Ga", 0.6667, 0.3333, 0.1116], ["Ga", 0.8333, 0.6667, 0.1116], ["Ga", 0.8333, 0.1667, 0.1116], ["N", 0.1667, 0.6667, 0.1254], ["N", 0.3333, 1.0, 0.1254], ["N", 0.1667, 0.1667, 0.1254], ["N", 0.3333, 0.5, 0.1254], ["N", 0.5, 0.8333, 0.1254], ["N", 0.5, 0.3333, 0.1254], ["N", 0.6667, 0.6667, 0.1254], ["N", 0.8333, 1.0, 0.1254], ["N", 0.6667, 0.1667, 0.1254], ["N", 0.8333, 0.5, 0.1254], ["N", 0.0, 0.8333, 0.1254], ["N", 1.0, 0.3333, 0.1254], ["Ga", 0.1667, 0.6667, 0.1675], ["Ga", 0.3333, 1.0, 0.1675], ["Ga", 0.1667, 0.1667, 0.1675], ["Ga", 0.3333, 0.5, 0.1675], ["Ga", 0.5, 0.8333, 0.1675], ["Ga", 0.5, 0.3333, 0.1675], ["Ga", 0.6667, 0.6667, 0.1675], ["Ga", 0.8333, 1.0, 0.1675], ["Ga", 0.6667, 0.1667, 0.1675], ["Ga", 0.8333, 0.5, 0.1675], ["Ga", 0.0, 0.8333, 0.1675], ["Ga", 1.0, 0.3333, 0.1675], ["N", 0.0, 0.5, 0.1812], ["N", 0.1667, 0.8333, 0.1812], ["N", 0.0, 0.0, 0.1812], ["N", 0.1667, 0.3333, 0.1812], ["N", 0.3333, 0.6667, 0.1812], ["N", 0.3333, 0.1667, 0.1812], ["N", 0.5, 0.5, 0.1812], ["N", 0.6667, 0.8333, 0.1812], ["N", 0.5, 0.0, 0.1812], ["N", 0.6667, 0.3333, 0.1812], ["N", 0.8333, 0.6667, 0.1812], ["N", 0.8333, 0.1667, 0.1812], ["Ga", 0.0, 0.5, 0.2233], ["Ga", 0.1667, 0.8333, 0.2233], ["Ga", 0.0, 0.0, 0.2233], ["Ga", 0.1667, 0.3333, 0.2233], ["Ga", 0.3333, 0.6667, 0.2233], ["Ga", 0.3333, 0.1667, 0.2233], ["Ga", 0.5, 0.5, 0.2233], ["Ga", 0.6667, 0.8333, 0.2233], ["Ga", 0.5, 0.0, 0.2233], ["Ga", 0.6667, 0.3333, 0.2233], ["Ga", 0.8333, 0.6667, 0.2233], ["Ga", 0.8333, 0.1667, 0.2233], ["N", 0.1667, 0.6667, 0.237], ["N", 0.3333, 1.0, 0.237], ["N", 0.1667, 0.1667, 0.237], ["N", 0.3333, 0.5, 0.237], ["N", 0.5, 0.8333, 0.237], ["N", 0.5, 0.3333, 0.237], ["N", 0.6667, 0.6667, 0.237], ["N", 0.8333, 1.0, 0.237], ["N", 0.6667, 0.1667, 0.237], ["N", 0.8333, 0.5, 0.237], ["N", 0.0, 0.8333, 0.237], ["N", 1.0, 0.3333, 0.237], ["H", 0.3333, 1.0, 0.259], ["H", 0.1667, 0.1667, 0.259], ["H", 0.3333, 0.5, 0.259], ["H", 0.5, 0.8333, 0.259], ["H", 0.6667, 0.6667, 0.259], ["H", 0.6667, 0.1667, 0.259], ["H", 0.8333, 0.5, 0.259], ["H", 0.0, 0.8333, 0.259], ["H", 1.0, 0.3333, 0.259], ["N", 0.3411, 0.5998, 0.8392], ["O", 0.8835, 0.8119, 0.6856], ["Al", 0.671, 0.1767, 0.6618], ["O", 0.7893, 0.9964, 0.7715], ["Al", 0.0035, 0.8881, 0.8326], ["Al", 0.8805, 0.3398, 0.8244], ["La", 0.4817, 0.7974, 0.8698], ["O", 0.1953, 0.3055, 0.9611], ["O", 0.0719, 0.1744, 0.7923], ["O", 0.6954, 0.212, 0.7538], ["Al", 0.7961, 0.3896, 0.7645], ["Al", 0.1629, 0.9794, 0.8857], ["N", 0.0226, 0.0585, 0.6429], ["Al", 0.5792, 0.4196, 0.9378], ["Al", 0.5359, 0.5123, 0.7042], ["O", 0.9034, 0.706, 0.8401], ["Al", 0.3734, 0.6907, 0.8051], ["La", 0.3097, 0.8926, 0.9365], ["O", 0.349, 0.8387, 0.8108], ["Al", 0.6743, 0.7004, 0.9403], ["O", 0.3449, 0.2428, 0.7851], ["La", 0.5915, 0.035, 0.791], ["Al", 0.5625, 0.1311, 0.7284], ["N", 0.0128, 0.9747, 0.8659], ["Al", 0.9897, 0.5954, 0.7277], ["La", 0.5145, 0.3562, 0.8221], ["O", 0.1854, 0.8601, 0.8594], ["N", 0.3463, 0.6954, 0.6437], ["O", 0.7133, 0.3096, 0.8315], ["Al", 0.8993, 0.0683, 0.8021], ["Al", 0.9162, 0.1057, 0.6661], ["O", 0.0289, 0.004, 0.9623], ["O", 0.2474, 0.3049, 0.7383], ["O", 0.1816, 0.0838, 0.6936], ["O", 0.6553, 0.8318, 0.9623], ["O", 0.3364, 0.0382, 0.9017], ["O", 0.465, 0.9548, 0.7437], ["Al", 0.0944, 0.1694, 0.8801], ["Al", 0.8436, 0.921, 0.8825], ["O", 0.2119, 0.6245, 0.8909], ["O", 0.6505, 0.7859, 0.6413], ["O", 0.131, 0.1016, 0.9129], ["Al", 0.6974, 0.5729, 0.7638], ["O", 0.9591, 0.6162, 0.6903], ["Al", 0.1764, 0.0538, 0.6564], ["O", 0.015, 0.4589, 0.8482], ["O", 0.8414, 0.5593, 0.7481], ["O", 0.4355, 0.1826, 0.7342], ["O", 0.1546, 0.7191, 0.7392], ["O", 0.8478, 0.6267, 0.6426], ["O", 0.4489, 0.0967, 0.8277], ["O", 0.5363, 0.4834, 0.7416], ["O", 0.4796, 0.4948, 0.6397], ["O", 0.9267, 0.4064, 0.7893], ["O", 0.9589, 0.4199, 0.7332], ["Al", 0.957, 0.8606, 0.9379], ["Al", 0.5886, 0.1774, 0.8535], ["Al", 0.2863, 0.9377, 0.8276], ["O", 0.669, 0.3439, 0.9574], ["La", 0.3752, 0.7186, 0.7287], ["O", 0.8264, 0.3366, 0.6801], ["Al", 0.4041, 0.307, 0.7502], ["O", 0.1578, 0.9694, 0.8107], ["Al", 0.3541, 0.8759, 0.6558], ["O", 0.7943, 0.2811, 0.9078], ["O", 0.3024, 0.0976, 0.9629], ["O", 0.7489, 0.7515, 0.7517], ["O", 0.5554, 0.8048, 0.795], ["O", 0.6451, 0.3199, 0.643], ["Al", 0.8119, 0.3139, 0.9439], ["O", 0.0728, 0.8294, 0.9162], ["O", 0.3004, 0.5952, 0.7727], ["Al", 0.732, 0.6861, 0.8357], ["O", 0.5077, 0.9869, 0.9644], ["N", 0.1671, 0.8749, 0.6476], ["O", 0.3805, 0.3642, 0.6884], ["O", 0.6325, 0.0543, 0.8625], ["Al", 0.9849, 0.3643, 0.6984], ["La", 0.1102, 0.3852, 0.7667], ["Al", 0.9796, 0.7521, 0.6659], ["O", 0.6389, 0.4604, 0.6836], ["Al", 0.4817, 0.6495, 0.6551], ["O", 0.5485, 0.5338, 0.9612], ["N", 0.5469, 0.6747, 0.6925], ["O", 0.6698, 0.6373, 0.7999], ["Al", 0.2045, 0.2552, 0.7019], ["N", 0.0231, 0.2214, 0.6962], ["O", 0.6537, 0.4054, 0.781], ["Al", 0.6521, 0.9815, 0.9493], ["O", 0.69, 0.5642, 0.9152], ["O", 0.7911, 0.1516, 0.9608], ["O", 0.5477, 0.2756, 0.8752], ["La", 0.2815, 0.4974, 0.9266], ["O", 0.3447, 0.1916, 0.6422], ["O", 0.1071, 0.9968, 0.7536], ["Al", 0.1915, 0.1535, 0.9474], ["O", 0.8156, 0.8443, 0.9177], ["Al", 0.175, 0.098, 0.7847], ["Al", 0.7986, 0.4769, 0.6688], ["La", 0.0016, 0.6328, 0.8769], ["O", 0.8414, 0.1649, 0.8196], ["O", 0.9654, 0.4498, 0.9586], ["O", 0.2634, 0.1818, 0.8666], ["La", 0.2468, 0.95, 0.7248], ["O", 0.8663, 0.8964, 0.8117], ["O", 0.5064, 0.0163, 0.6411], ["O", 0.162, 0.3551, 0.8828], ["O", 0.6209, 0.9712, 0.9132], ["Al", 0.7474, 0.119, 0.8927], ["O", 0.2868, 0.7917, 0.6884], ["O", 0.8367, 0.721, 0.9614], ["La", 0.9094, 0.9686, 0.7288], ["O", 0.1634, 0.5115, 0.6962], ["N", 0.6911, 0.783, 0.8637], ["O", 0.8945, 0.1017, 0.887], ["Al", 0.1838, 0.6157, 0.667], ["O", 0.7803, 0.9764, 0.6882], ["O", 0.3061, 0.6774, 0.9586], ["O", 0.8043, 0.1479, 0.6434], ["O", 0.0405, 0.5281, 0.6437], ["O", 0.6208, 0.5286, 0.8551], ["O", 0.412, 0.3196, 0.9228], ["Al", 0.3929, 0.2166, 0.8924], ["Al", 0.7227, 0.8064, 0.677], ["Al", 0.1856, 0.4977, 0.8609], ["O", 0.5675, 0.1109, 0.6921], ["Al", 0.4862, 0.352, 0.6591], ["O", 0.513, 0.6493, 0.9102], ["Al", 0.7128, 0.8099, 0.7843], ["Al", 0.6213, 0.6179, 0.8861]]}, "structure_after_r2scan": {"lattice_angstrom": [[9.567, 5.524, 0.0], [-9.567, 5.524, 0.0], [0.0, 0.0, 46.528]], "sites_fractional": [["Ga", 0.0084, 0.5083, 0.6053], ["Ga", 0.1615, 0.8419, 0.6058], ["Ga", 0.9973, 0.0072, 0.6046], ["Ga", 0.1653, 0.3295, 0.5979], ["Ga", 0.3312, 0.6746, 0.6034], ["Ga", 0.3391, 0.1719, 0.602], ["Ga", 0.4989, 0.5022, 0.6004], ["Ga", 0.6679, 0.8322, 0.6026], ["Ga", 0.5035, 0.0034, 0.6017], ["Ga", 0.6676, 0.3345, 0.6027], ["Ga", 0.8328, 0.6614, 0.6038], ["Ga", 0.8299, 0.1651, 0.6038], ["N", 0.1669, 0.6771, 0.5894], ["N", 0.3332, 0.0021, 0.5895], ["N", 0.1714, 0.1678, 0.5877], ["N", 0.3294, 0.5032, 0.589], ["N", 0.503, 0.8357, 0.5887], ["N", 0.5034, 0.3372, 0.5885], ["N", 0.6693, 0.6656, 0.5887], ["N", 0.8303, 0.001, 0.5891], ["N", 0.6684, 0.1702, 0.5887], ["N", 0.837, 0.4977, 0.5896], ["N", 0.9944, 0.8358, 0.5904], ["N", 0.9992, 0.3343, 0.5905], ["Ga", 0.1666, 0.6687, 0.5479], ["Ga", 0.3324, 0.9991, 0.5476], ["Ga", 0.1671, 0.1655, 0.5463], ["Ga", 0.3332, 0.5016, 0.5467], ["Ga", 0.5007, 0.8337, 0.5472], ["Ga", 0.5006, 0.3333, 0.5468], ["Ga", 0.6684, 0.6673, 0.5471], ["Ga", 0.833, 0.9999, 0.5475], ["Ga", 0.6669, 0.1671, 0.5471], ["Ga", 0.8341, 0.4999, 0.5478], ["Ga", 0.9995, 0.8336, 0.5483], ["Ga", 0.9984, 0.3338, 0.5475], ["N", 0.0, 0.5, 0.5334], ["N", 0.1667, 0.8333, 0.5334], ["N", 0.0, 0.0, 0.5334], ["N", 0.1667, 0.3333, 0.5334], ["N", 0.3333, 0.6667, 0.5334], ["N", 0.3333, 0.1667, 0.5334], ["N", 0.5, 0.5, 0.5334], ["N", 0.6667, 0.8333, 0.5334], ["N", 0.5, 0.0, 0.5334], ["N", 0.6667, 0.3333, 0.5334], ["N", 0.8333, 0.6667, 0.5334], ["N", 0.8333, 0.1667, 0.5334], ["Ga", 0.0, 0.5, 0.4914], ["Ga", 0.1667, 0.8333, 0.4914], ["Ga", 0.0, 0.0, 0.4914], ["Ga", 0.1667, 0.3333, 0.4914], ["Ga", 0.3333, 0.6667, 0.4914], ["Ga", 0.3333, 0.1667, 0.4914], ["Ga", 0.5, 0.5, 0.4914], ["Ga", 0.6667, 0.8333, 0.4914], ["Ga", 0.5, 0.0, 0.4914], ["Ga", 0.6667, 0.3333, 0.4914], ["Ga", 0.8333, 0.6667, 0.4914], ["Ga", 0.8333, 0.1667, 0.4914], ["N", 0.1667, 0.6667, 0.4776], ["N", 0.3333, 1.0, 0.4776], ["N", 0.1667, 0.1667, 0.4776], ["N", 0.3333, 0.5, 0.4776], ["N", 0.5, 0.8333, 0.4776], ["N", 0.5, 0.3333, 0.4776], ["N", 0.6667, 0.6667, 0.4776], ["N", 0.8333, 1.0, 0.4776], ["N", 0.6667, 0.1667, 0.4776], ["N", 0.8333, 0.5, 0.4776], ["N", 0.0, 0.8333, 0.4776], ["N", 1.0, 0.3333, 0.4776], ["Ga", 0.1667, 0.6667, 0.4356], ["Ga", 0.3333, 1.0, 0.4356], ["Ga", 0.1667, 0.1667, 0.4356], ["Ga", 0.3333, 0.5, 0.4356], ["Ga", 0.5, 0.8333, 0.4356], ["Ga", 0.5, 0.3333, 0.4356], ["Ga", 0.6667, 0.6667, 0.4356], ["Ga", 0.8333, 1.0, 0.4356], ["Ga", 0.6667, 0.1667, 0.4356], ["Ga", 0.8333, 0.5, 0.4356], ["Ga", 0.0, 0.8333, 0.4356], ["Ga", 1.0, 0.3333, 0.4356], ["N", 0.0, 0.5, 0.4218], ["N", 0.1667, 0.8333, 0.4218], ["N", 0.0, 0.0, 0.4218], ["N", 0.1667, 0.3333, 0.4218], ["N", 0.3333, 0.6667, 0.4218], ["N", 0.3333, 0.1667, 0.4218], ["N", 0.5, 0.5, 0.4218], ["N", 0.6667, 0.8333, 0.4218], ["N", 0.5, 0.0, 0.4218], ["N", 0.6667, 0.3333, 0.4218], ["N", 0.8333, 0.6667, 0.4218], ["N", 0.8333, 0.1667, 0.4218], ["Ga", 0.0, 0.5, 0.3797], ["Ga", 0.1667, 0.8333, 0.3797], ["Ga", 0.0, 0.0, 0.3797], ["Ga", 0.1667, 0.3333, 0.3797], ["Ga", 0.3333, 0.6667, 0.3797], ["Ga", 0.3333, 0.1667, 0.3797], ["Ga", 0.5, 0.5, 0.3797], ["Ga", 0.6667, 0.8333, 0.3797], ["Ga", 0.5, 0.0, 0.3797], ["Ga", 0.6667, 0.3333, 0.3797], ["Ga", 0.8333, 0.6667, 0.3797], ["Ga", 0.8333, 0.1667, 0.3797], ["N", 0.1667, 0.6667, 0.366], ["N", 0.3333, 1.0, 0.366], ["N", 0.1667, 0.1667, 0.366], ["N", 0.3333, 0.5, 0.366], ["N", 0.5, 0.8333, 0.366], ["N", 0.5, 0.3333, 0.366], ["N", 0.6667, 0.6667, 0.366], ["N", 0.8333, 1.0, 0.366], ["N", 0.6667, 0.1667, 0.366], ["N", 0.8333, 0.5, 0.366], ["N", 0.0, 0.8333, 0.366], ["N", 1.0, 0.3333, 0.366], ["H", 0.3333, 1.0, 0.3441], ["H", 0.1667, 0.1667, 0.3441], ["H", 0.3333, 0.5, 0.3441], ["H", 0.5, 0.8333, 0.3441], ["H", 0.6667, 0.6667, 0.3441], ["H", 0.6667, 0.1667, 0.3441], ["H", 0.8333, 0.5, 0.3441], ["H", 0.0, 0.8333, 0.3441], ["H", 1.0, 0.3333, 0.3441], ["Ga", 0.9942, 0.4922, 0.9968], ["Ga", 0.1656, 0.831, 0.0087], ["Ga", 0.0031, 0.0013, 0.9999], ["Ga", 0.1699, 0.3281, 0.9992], ["Ga", 0.3323, 0.6686, 0.9972], ["Ga", 0.331, 0.1555, 0.0003], ["Ga", 0.5021, 0.5018, 0.9997], ["Ga", 0.6647, 0.8283, 0.0019], ["Ga", 0.5025, 0.9982, 0.0026], ["Ga", 0.6638, 0.3337, 0.9984], ["Ga", 0.8318, 0.6686, 0.9994], ["Ga", 0.8329, 0.166, 0.0001], ["N", 0.1605, 0.6596, 0.013], ["N", 0.3356, 0.9947, 0.0161], ["N", 0.1686, 0.1634, 0.0148], ["N", 0.3339, 0.5016, 0.0123], ["N", 0.4978, 0.8284, 0.0149], ["N", 0.4964, 0.3296, 0.0125], ["N", 0.6672, 0.6652, 0.0151], ["N", 0.8342, 0.9992, 0.0134], ["N", 0.6676, 0.1705, 0.0142], ["N", 0.8315, 0.5006, 0.0124], ["N", 0.9993, 0.833, 0.0146], ["N", 0.0025, 0.3305, 0.0129], ["Ga", 0.1659, 0.6628, 0.0559], ["Ga", 0.3353, 0.0014, 0.0576], ["Ga", 0.1669, 0.1668, 0.0559], ["Ga", 0.3336, 0.5004, 0.0547], ["Ga", 0.4991, 0.8317, 0.0561], ["Ga", 0.5001, 0.3332, 0.055], ["Ga", 0.6666, 0.6663, 0.0562], ["Ga", 0.8336, 0.0004, 0.0555], ["Ga", 0.6675, 0.1683, 0.0558], ["Ga", 0.8332, 0.5001, 0.0547], ["Ga", 0.9976, 0.8333, 0.0567], ["Ga", 0.0007, 0.3329, 0.055], ["N", 0.0, 0.5, 0.0696], ["N", 0.1667, 0.8333, 0.0696], ["N", 0.0, 0.0, 0.0696], ["N", 0.1667, 0.3333, 0.0696], ["N", 0.3333, 0.6667, 0.0696], ["N", 0.3333, 0.1667, 0.0696], ["N", 0.5, 0.5, 0.0696], ["N", 0.6667, 0.8333, 0.0696], ["N", 0.5, 0.0, 0.0696], ["N", 0.6667, 0.3333, 0.0696], ["N", 0.8333, 0.6667, 0.0696], ["N", 0.8333, 0.1667, 0.0696], ["Ga", 0.0, 0.5, 0.1116], ["Ga", 0.1667, 0.8333, 0.1116], ["Ga", 0.0, 0.0, 0.1116], ["Ga", 0.1667, 0.3333, 0.1116], ["Ga", 0.3333, 0.6667, 0.1116], ["Ga", 0.3333, 0.1667, 0.1116], ["Ga", 0.5, 0.5, 0.1116], ["Ga", 0.6667, 0.8333, 0.1116], ["Ga", 0.5, 0.0, 0.1116], ["Ga", 0.6667, 0.3333, 0.1116], ["Ga", 0.8333, 0.6667, 0.1116], ["Ga", 0.8333, 0.1667, 0.1116], ["N", 0.1667, 0.6667, 0.1254], ["N", 0.3333, 1.0, 0.1254], ["N", 0.1667, 0.1667, 0.1254], ["N", 0.3333, 0.5, 0.1254], ["N", 0.5, 0.8333, 0.1254], ["N", 0.5, 0.3333, 0.1254], ["N", 0.6667, 0.6667, 0.1254], ["N", 0.8333, 1.0, 0.1254], ["N", 0.6667, 0.1667, 0.1254], ["N", 0.8333, 0.5, 0.1254], ["N", 0.0, 0.8333, 0.1254], ["N", 1.0, 0.3333, 0.1254], ["Ga", 0.1667, 0.6667, 0.1675], ["Ga", 0.3333, 1.0, 0.1675], ["Ga", 0.1667, 0.1667, 0.1675], ["Ga", 0.3333, 0.5, 0.1675], ["Ga", 0.5, 0.8333, 0.1675], ["Ga", 0.5, 0.3333, 0.1675], ["Ga", 0.6667, 0.6667, 0.1675], ["Ga", 0.8333, 1.0, 0.1675], ["Ga", 0.6667, 0.1667, 0.1675], ["Ga", 0.8333, 0.5, 0.1675], ["Ga", 0.0, 0.8333, 0.1675], ["Ga", 1.0, 0.3333, 0.1675], ["N", 0.0, 0.5, 0.1812], ["N", 0.1667, 0.8333, 0.1812], ["N", 0.0, 0.0, 0.1812], ["N", 0.1667, 0.3333, 0.1812], ["N", 0.3333, 0.6667, 0.1812], ["N", 0.3333, 0.1667, 0.1812], ["N", 0.5, 0.5, 0.1812], ["N", 0.6667, 0.8333, 0.1812], ["N", 0.5, 0.0, 0.1812], ["N", 0.6667, 0.3333, 0.1812], ["N", 0.8333, 0.6667, 0.1812], ["N", 0.8333, 0.1667, 0.1812], ["Ga", 0.0, 0.5, 0.2233], ["Ga", 0.1667, 0.8333, 0.2233], ["Ga", 0.0, 0.0, 0.2233], ["Ga", 0.1667, 0.3333, 0.2233], ["Ga", 0.3333, 0.6667, 0.2233], ["Ga", 0.3333, 0.1667, 0.2233], ["Ga", 0.5, 0.5, 0.2233], ["Ga", 0.6667, 0.8333, 0.2233], ["Ga", 0.5, 0.0, 0.2233], ["Ga", 0.6667, 0.3333, 0.2233], ["Ga", 0.8333, 0.6667, 0.2233], ["Ga", 0.8333, 0.1667, 0.2233], ["N", 0.1667, 0.6667, 0.237], ["N", 0.3333, 1.0, 0.237], ["N", 0.1667, 0.1667, 0.237], ["N", 0.3333, 0.5, 0.237], ["N", 0.5, 0.8333, 0.237], ["N", 0.5, 0.3333, 0.237], ["N", 0.6667, 0.6667, 0.237], ["N", 0.8333, 1.0, 0.237], ["N", 0.6667, 0.1667, 0.237], ["N", 0.8333, 0.5, 0.237], ["N", 0.0, 0.8333, 0.237], ["N", 1.0, 0.3333, 0.237], ["H", 0.3333, 1.0, 0.259], ["H", 0.1667, 0.1667, 0.259], ["H", 0.3333, 0.5, 0.259], ["H", 0.5, 0.8333, 0.259], ["H", 0.6667, 0.6667, 0.259], ["H", 0.6667, 0.1667, 0.259], ["H", 0.8333, 0.5, 0.259], ["H", 0.0, 0.8333, 0.259], ["H", 1.0, 0.3333, 0.259], ["N", 0.3403, 0.6019, 0.8394], ["O", 0.8839, 0.8173, 0.6853], ["Al", 0.673, 0.1813, 0.6627], ["O", 0.7842, 0.0009, 0.7725], ["Al", 0.0014, 0.8894, 0.8325], ["Al", 0.8743, 0.3406, 0.8253], ["La", 0.4883, 0.8002, 0.8678], ["O", 0.197, 0.3059, 0.961], ["O", 0.0675, 0.1776, 0.793], ["O", 0.6897, 0.2153, 0.7547], ["Al", 0.7785, 0.3894, 0.7676], ["Al", 0.1485, 0.9596, 0.8877], ["N", 0.026, 0.0685, 0.6422], ["Al", 0.5745, 0.4139, 0.9371], ["Al", 0.5329, 0.5146, 0.7047], ["O", 0.9013, 0.707, 0.8393], ["Al", 0.371, 0.6949, 0.8055], ["La", 0.3184, 0.8825, 0.9326], ["O", 0.349, 0.8439, 0.8122], ["Al", 0.6721, 0.6972, 0.9401], ["O", 0.3383, 0.2404, 0.7856], ["La", 0.5869, 0.0393, 0.7926], ["Al", 0.5581, 0.1331, 0.729], ["N", 0.0198, 0.9808, 0.8658], ["Al", 0.9808, 0.5927, 0.7288], ["La", 0.4887, 0.3498, 0.8254], ["O", 0.175, 0.8518, 0.8597], ["N", 0.349, 0.7019, 0.6437], ["O", 0.711, 0.3161, 0.8342], ["Al", 0.8955, 0.0721, 0.803], ["Al", 0.9163, 0.1094, 0.6661], ["O", 0.0347, 0.0086, 0.961], ["O", 0.2439, 0.3076, 0.7389], ["O", 0.1815, 0.0868, 0.6937], ["O", 0.6556, 0.8305, 0.9621], ["O", 0.3281, 0.0343, 0.8995], ["O", 0.4613, 0.9564, 0.7441], ["Al", 0.1031, 0.1764, 0.8787], ["Al", 0.8487, 0.9245, 0.8826], ["O", 0.2147, 0.6295, 0.8918], ["O", 0.6508, 0.7869, 0.6413], ["O", 0.1481, 0.1111, 0.9109], ["Al", 0.6885, 0.5744, 0.7649], ["O", 0.9528, 0.6161, 0.6911], ["Al", 0.1756, 0.0577, 0.6566], ["O", 0.0149, 0.4598, 0.8484], ["O", 0.8307, 0.5542, 0.7491], ["O", 0.4316, 0.1853, 0.7344], ["O", 0.1458, 0.7207, 0.7394], ["O", 0.8483, 0.6272, 0.6427], ["O", 0.4437, 0.1001, 0.8308], ["O", 0.5304, 0.4857, 0.7419], ["O", 0.4782, 0.496, 0.6398], ["O", 0.9162, 0.4079, 0.7903], ["O", 0.9636, 0.4234, 0.7328], ["Al", 0.9557, 0.858, 0.9388], ["Al", 0.5863, 0.1844, 0.856], ["Al", 0.2826, 0.9392, 0.8291], ["O", 0.6652, 0.3399, 0.9573], ["La", 0.3715, 0.7192, 0.7288], ["O", 0.8279, 0.3403, 0.6801], ["Al", 0.4011, 0.3091, 0.7511], ["O", 0.1567, 0.9714, 0.8111], ["Al", 0.3549, 0.8814, 0.6564], ["O", 0.7955, 0.2811, 0.9078], ["O", 0.3035, 0.0929, 0.9632], ["O", 0.7435, 0.7548, 0.7522], ["O", 0.5543, 0.8107, 0.797], ["O", 0.6456, 0.3227, 0.6432], ["Al", 0.8095, 0.3125, 0.9438], ["O", 0.0702, 0.8263, 0.9171], ["O", 0.298, 0.6009, 0.7732], ["Al", 0.7295, 0.6843, 0.8356], ["O", 0.5054, 0.9818, 0.9638], ["N", 0.1657, 0.8783, 0.6477], ["O", 0.3774, 0.3671, 0.6885], ["O", 0.6309, 0.059, 0.863], ["Al", 0.9886, 0.3694, 0.6982], ["La", 0.1047, 0.3893, 0.7673], ["Al", 0.978, 0.753, 0.6665], ["O", 0.6351, 0.4608, 0.6841], ["Al", 0.4816, 0.6519, 0.6554], ["O", 0.5491, 0.5306, 0.9612], ["N", 0.5467, 0.6777, 0.6925], ["O", 0.6654, 0.6425, 0.8002], ["Al", 0.2028, 0.2575, 0.7025], ["N", 0.0233, 0.2245, 0.6957], ["O", 0.6376, 0.4054, 0.7827], ["Al", 0.6523, 0.9801, 0.949], ["O", 0.6877, 0.5605, 0.9155], ["O", 0.7898, 0.1502, 0.9607], ["O", 0.544, 0.2761, 0.8795], ["La", 0.2796, 0.4959, 0.9259], ["O", 0.3445, 0.1938, 0.6423], ["O", 0.0999, 0.9999, 0.7541], ["Al", 0.2081, 0.1625, 0.9458], ["O", 0.8177, 0.8426, 0.9176], ["Al", 0.1682, 0.0986, 0.7854], ["Al", 0.795, 0.478, 0.6697], ["La", 0.9885, 0.6223, 0.8754], ["O", 0.837, 0.1671, 0.8208], ["O", 0.9608, 0.4492, 0.9591], ["O", 0.2794, 0.2225, 0.8634], ["La", 0.2405, 0.9504, 0.726], ["O", 0.8659, 0.9015, 0.812], ["O", 0.5064, 0.0203, 0.6413], ["O", 0.1569, 0.3595, 0.8839], ["O", 0.6204, 0.9712, 0.9131], ["Al", 0.749, 0.1194, 0.8926], ["O", 0.2847, 0.7948, 0.6885], ["O", 0.8357, 0.72, 0.9618], ["La", 0.9025, 0.9756, 0.7298], ["O", 0.1685, 0.515, 0.6957], ["N", 0.6966, 0.7853, 0.864], ["O", 0.8966, 0.103, 0.8873], ["Al", 0.1872, 0.6201, 0.667], ["O", 0.7781, 0.98, 0.6876], ["O", 0.3043, 0.6753, 0.9588], ["O", 0.8035, 0.151, 0.6433], ["O", 0.0456, 0.5324, 0.6434], ["O", 0.6218, 0.5298, 0.8558], ["O", 0.4002, 0.3112, 0.9249], ["Al", 0.3781, 0.2146, 0.8923], ["Al", 0.7221, 0.8095, 0.6772], ["Al", 0.187, 0.503, 0.8616], ["O", 0.5676, 0.1147, 0.6927], ["Al", 0.4833, 0.3532, 0.6598], ["O", 0.5167, 0.6504, 0.9109], ["Al", 0.7102, 0.8143, 0.7852], ["Al", 0.625, 0.6208, 0.8864]]}, "definitions": "The barrier for holes is the channel's valence edge less the insulator's, and that for electrons is the insulator's conduction edge less the channel's. By our own rule, the glass's valence edge passes over one filled level for every 20 anions, which in oxides usually puts it 0.2 to 0.7 eV under the highest, and with nitrogen can put it further. Its conduction edge passes over up to as many empty levels that are spread over fewer than ten atoms.", "run_times": ["r²SCAN and HSE06 on the channel's crystal (4 atoms): 11 s on 16 vCPUs (Intel Xeon).", "melt, quench and vibrations of the glass with PET-MAD, 6 runs (119 atoms): 2,115 to 2,986 s each on 4 vCPUs (AMD EPYC).", "r²SCAN relaxation of the glass in the DFT code, 6 runs (119 atoms): 198 to 490 s each on 16 vCPUs (AMD EPYC, Intel Xeon).", "levels of the glass in the DFT code, once with HSE06 and twice with dielectric-dependent PBE0, 6 runs (119 atoms): 225 to 954 s each on 16 vCPUs (AMD EPYC, Intel Xeon).", "melt and quench of the insulator on the channel with PET-MAD, 10 runs (298 atoms): 746 to 1,863 s each on 16 vCPUs (AMD EPYC, Intel Xeon).", "r²SCAN relaxation of the stack in the DFT code, 10 runs (388 atoms): 363 to 1,277 s each on 16 vCPUs (AMD EPYC, Intel Xeon)."]}